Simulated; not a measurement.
{"material": "amorphous Hf₀.₈Ti₀.₂O₂ on monolayer MoS₂", "family": "amorphous insulators on monolayer channels", "design": {"channel": "MoS2", "host": "Hf", "guest": "Ti", "share": 0.2, "nitrogen": 0}, "what": "one periodic stack of amorphous Hf₀.₈Ti₀.₂O₂ and monolayer MoS₂, with two interfaces", "formula": "Hf28Mo12Ti7H8O74S24", "method": "A stack is periodic, with one perfect trigonal prismatic sheet of 12 formula units between the two faces of a film of the insulator. The film was melted and quenched alone by the learned potential PET-MAD, with every mass set to 25 u, and four hydrogens on each face, which extra anions balance (two H₂O in an oxide). Restraints kept it within 21 Å, the anions apart, and each hydrogen on an anion near its face. That potential, with D3's dispersion, laid the sheet on the film and set the stack's height. Then r²SCAN+rVV10 relaxed its atoms for up to about eight steps at Γ, and r²SCAN at one other k-point lined up the sheet and the film's middle by the potentials at their atoms. The insulator's edges are medians over 6 cells of the glass alone, which PET-MAD quenched and r²SCAN relaxed. They are from PBE0 with 1/ε∞ of exact exchange, in one snapshot of PET-MAD's zero-point and 300 K vibrations. The sheet is cut from the 2H crystal, as r²SCAN+rVV10 relaxes that. Its edges are the free sheet's in HSE06, each moved as spin–orbit coupling moves r²SCAN's. The code is our DFT code, but for the crystal, the spin–orbit shifts and the glass's ε∞, which are VASP's.", "check_against_measurements": {"summary": "This method failed its check, against 20 barriers for holes by photoemission on MoS₂ and WS₂ of one or more layers. A change of insulator was 1.31 eV off (root mean square), where 0.5 was allowed and predicting no change gives 1.28. The values were 1.0 eV off, and the worst, one each of TiO₂ and ZnO, 2.5 eV. Three changes of channel on silica were 0.95 eV off, against 0.57. Six conduction edges by internal photoemission were from 0.4 eV too low to 1.4 eV too high. These figures are from before hydrogen was tethered to the anions in the melt. The channel's gap, which the barrier for electrons subtracts, is unchecked, as are the density, the permittivity and the bonds.", "properties": {}}, "caveats": ["The barriers rest on the dipoles of the film's faces, which the potential and the assumed amount of hydrogen set, and the standard errors leave that out. The potential feels no long-range field, and nothing keeps a film unpolarised. So a stack's barriers are for the film's middle, between faces whose own can differ by 2 eV. An insulator that is grown on a sheet may meet it quite differently, and its screening of the sheet's gap isn't included.", "A stack has a gap if r²SCAN gives it over 0.3 eV at its one k-point. The others are averaged in, and the mean is unsound if they are the majority.", "By our own rule, a cell is partly crystallised if its cations' strongest Bragg peak is over half a perfect crystal's. Glassy ones have 0.15 to 0.4 of it, and some lie between.", "The hybrid's gaps of these glasses can miss those of real films by about 2 eV either way. Silica's is 9.9 eV against a measured 8.9 (Afanas'ev and Stesmans, 2000).", "The quick quench leaves defects in some films, such as molecules of water, or silicon with under four anions."], "against_photoemission": "This very pair wasn't compared. In the check's HfO₂ on multilayer MoS₂, the barrier for holes is 0.19 eV above the median of 2 series of measurements (whose values span 0.2 eV). This design may miss by another amount.", "this_stack": {"electron_barrier_ev": 2.091, "hole_barrier_ev": 1.417, "r2scan_gap_at_one_k_point_ev": 2.129}, "mean_of_all_stacks": {"electron_barrier_ev": 1.716, "hole_barrier_ev": 1.788, "percent_with_a_gap": 100.0}, "partly_crystallised": false, "strongest_bragg_peak_of_the_cations": 0.307, "closest_pair_across_without_hydrogen": {"atoms": "S–O", "angstrom": 3.0}, "hydrogens_on_no_anion": 0, "quench_ps": 13.8, "structure_from_learned_potential": {"lattice_angstrom": [[11.0, 0.0, 0.0], [-5.5, 9.526, 0.0], [0.0, 0.0, 26.176]], "sites_fractional": [["Mo", 0.1637, 0.6853, 0.0592], ["S", 0.8295, 0.3531, 0.9991], ["S", 0.8314, 0.3534, 0.118], ["Mo", 0.3308, 0.019, 0.06], ["S", 0.9971, 0.6855, 0.9997], ["S", 0.9965, 0.6853, 0.1185], ["Mo", 0.1645, 0.1861, 0.0586], ["S", 0.8302, 0.8511, 0.9995], ["S", 0.8302, 0.8525, 0.1183], ["Mo", 0.3299, 0.5193, 0.0587], ["S", 0.9973, 0.1859, 0.999], ["S", 0.997, 0.1894, 0.1155], ["Mo", 0.4974, 0.8521, 0.0594], ["S", 0.165, 0.5208, 0.999], ["S", 0.1634, 0.5187, 0.118], ["Mo", 0.4973, 0.3525, 0.0593], ["S", 0.1642, 0.018, 0.0001], ["S", 0.1616, 0.0181, 0.1185], ["Mo", 0.6638, 0.6856, 0.0591], ["S", 0.3312, 0.3528, 0.9995], ["S", 0.3297, 0.3533, 0.1181], ["Mo", 0.8296, 0.0179, 0.0584], ["S", 0.4975, 0.686, 0.9998], ["S", 0.4965, 0.6849, 0.1184], ["Mo", 0.6647, 0.1863, 0.0589], ["S", 0.3315, 0.8538, 0.0005], ["S", 0.3305, 0.8519, 0.119], ["Mo", 0.8304, 0.519, 0.059], ["S", 0.4969, 0.1853, 0.0001], ["S", 0.499, 0.1866, 0.1187], ["Mo", 0.9961, 0.8511, 0.059], ["S", 0.6637, 0.5191, 0.9998], ["S", 0.6642, 0.5196, 0.1185], ["Mo", 0.9973, 0.3553, 0.0578], ["S", 0.6632, 0.0189, 0.9996], ["S", 0.6648, 0.0199, 0.1184], ["O", 0.9711, 0.5134, 0.5386], ["O", 0.8848, 0.3796, 0.3628], ["O", 0.6139, 0.5365, 0.4306], ["O", 0.1902, 0.9819, 0.5988], ["Hf", 0.0617, 0.4251, 0.3148], ["Hf", 0.2683, 0.7906, 0.8128], ["O", 0.5582, 0.0306, 0.5327], ["Hf", 0.7408, 0.716, 0.5931], ["O", 0.73, 0.8141, 0.3929], ["O", 0.3877, 0.7794, 0.302], ["Hf", 0.3315, 0.0931, 0.6518], ["Ti", 0.7218, 0.764, 0.7321], ["O", 0.2672, 0.7165, 0.7404], ["O", 0.8137, 0.4524, 0.4447], ["Ti", 0.6168, 0.1271, 0.5899], ["O", 0.557, 0.365, 0.3062], ["Hf", 0.1711, 0.2818, 0.5147], ["O", 0.6108, 0.3516, 0.5159], ["Hf", 0.9527, 0.5941, 0.3933], ["O", 0.7681, 0.4093, 0.6742], ["O", 0.798, 0.6347, 0.7274], ["O", 0.622, 0.0189, 0.4055], ["O", 0.16, 0.8732, 0.2559], ["Hf", 0.3893, 0.6175, 0.7382], ["O", 0.2513, 0.7438, 0.8862], ["O", 0.3881, 0.0174, 0.3298], ["O", 0.7241, 0.0578, 0.6281], ["O", 0.5718, 0.7752, 0.5889], ["Hf", 0.7419, 0.2364, 0.4093], ["O", 0.5026, 0.2067, 0.6049], ["Hf", 0.1863, 0.3633, 0.6451], ["O", 0.334, 0.9487, 0.4504], ["Ti", 0.9155, 0.0984, 0.6192], ["Hf", 0.6308, 0.4546, 0.7], ["O", 0.5952, 0.5135, 0.6329], ["Ti", 0.2554, 0.5778, 0.4286], ["O", 0.1093, 0.6073, 0.4446], ["O", 0.3553, 0.6488, 0.8149], ["O", 0.9167, 0.753, 0.4347], ["O", 0.4027, 0.7448, 0.4067], ["Hf", 0.4771, 0.3707, 0.5771], ["O", 0.0856, 0.7747, 0.7979], ["O", 0.0859, 0.6139, 0.3316], ["O", 0.8168, 0.627, 0.3462], ["O", 0.8993, 0.8881, 0.7506], ["O", 0.7959, 0.2303, 0.48], ["Hf", 0.2409, 0.765, 0.6667], ["Ti", 0.0445, 0.9227, 0.5551], ["Hf", 0.4179, 0.2008, 0.3452], ["O", 0.4705, 0.2412, 0.7148], ["O", 0.2953, 0.1561, 0.4207], ["O", 0.8418, 0.806, 0.5259], ["Hf", 0.1688, 0.2378, 0.3853], ["O", 0.5665, 0.249, 0.4053], ["O", 0.3075, 0.4919, 0.4784], ["O", 0.2032, 0.4834, 0.2612], ["O", 0.0385, 0.0236, 0.3993], ["Hf", 0.4381, 0.6412, 0.5371], ["O", 0.5811, 0.8251, 0.7332], ["O", 0.5548, 0.6614, 0.3177], ["Hf", 0.1533, 0.9476, 0.4429], ["O", 0.2703, 0.4299, 0.7121], ["Hf", 0.5991, 0.5306, 0.3487], ["O", 0.3143, 0.2611, 0.631], ["Hf", 0.4849, 0.335, 0.453], ["O", 0.92, 0.94, 0.6039], ["O", 0.207, 0.9266, 0.6994], ["O", 0.588, 0.5764, 0.5361], ["O", 0.1072, 0.8299, 0.3736], ["Hf", 0.4877, 0.9139, 0.4653], ["O", 0.0255, 0.1748, 0.6711], ["O", 0.3545, 0.2833, 0.5138], ["O", 0.0322, 0.6604, 0.6826], ["O", 0.0732, 0.4544, 0.6401], ["O", 0.0087, 0.2156, 0.3356], ["O", 0.317, 0.453, 0.5769], ["Hf", 0.5512, 0.8287, 0.3447], ["O", 0.3249, 0.7287, 0.5085], ["Hf", 0.9109, 0.8455, 0.3625], ["O", 0.0848, 0.2595, 0.4492], ["O", 0.7722, 0.3001, 0.5808], ["O", 0.0184, 0.1048, 0.219], ["O", 0.5784, 0.783, 0.4835], ["O", 0.414, 0.988, 0.8021], ["O", 0.698, 0.983, 0.3018], ["Hf", 0.927, 0.5065, 0.6253], ["Hf", 0.7227, 0.7258, 0.4642], ["Hf", 0.01, 0.7904, 0.7337], ["O", 0.038, 0.2304, 0.5738], ["O", 0.3789, 0.6856, 0.6626], ["Hf", 0.2379, 0.823, 0.3141], ["O", 0.2273, 0.1605, 0.3169], ["O", 0.9085, 0.2843, 0.2585], ["O", 0.33, 0.1771, 0.2173], ["Ti", 0.1381, 0.6814, 0.5264], ["O", 0.4416, 0.9591, 0.6465], ["O", 0.1008, 0.8203, 0.5106], ["O", 0.1057, 0.0584, 0.5072], ["Hf", 0.1577, 0.0488, 0.2532], ["Hf", 0.8889, 0.0906, 0.2811], ["Hf", 0.5697, 0.8618, 0.6564], ["O", 0.1745, 0.7066, 0.593], ["O", 0.9512, 0.947, 0.2943], ["O", 0.7221, 0.7954, 0.6642], ["O", 0.5534, 0.5753, 0.743], ["O", 0.8769, 0.6547, 0.6007], ["Ti", 0.7973, 0.3777, 0.5106], ["O", 0.402, 0.3774, 0.3816], ["O", 0.1982, 0.4532, 0.3745], ["H", 0.8512, 0.3056, 0.2368], ["H", 0.0465, 0.1749, 0.1923], ["H", 0.408, 0.2686, 0.2248], ["H", 0.2973, 0.5625, 0.2634], ["H", 0.3708, 0.6223, 0.8481], ["H", 0.5119, 0.0169, 0.8025], ["H", 0.4594, 0.1894, 0.7461], ["H", 0.209, 0.7662, 0.9138]]}, "structure_after_r2scan": {"lattice_angstrom": [[11.0, 0.0, 0.0], [-5.5, 9.526, 0.0], [0.0, 0.0, 26.176]], "sites_fractional": [["Mo", 0.1581, 0.7078, 0.0586], ["S", 0.8241, 0.3748, 0.9986], ["S", 0.8246, 0.3745, 0.1181], ["Mo", 0.3248, 0.0406, 0.0588], ["S", 0.9911, 0.7072, 0.9988], ["S", 0.9909, 0.7075, 0.1181], ["Mo", 0.158, 0.2074, 0.0586], ["S", 0.8237, 0.8736, 0.9987], ["S", 0.8242, 0.8743, 0.1182], ["Mo", 0.324, 0.5405, 0.0588], ["S", 0.9915, 0.2079, 0.9987], ["S", 0.9903, 0.2099, 0.1168], ["Mo", 0.4907, 0.874, 0.0587], ["S", 0.1587, 0.5415, 0.9989], ["S", 0.1574, 0.5412, 0.1184], ["Mo", 0.4909, 0.3739, 0.0588], ["S", 0.1582, 0.0408, 0.999], ["S", 0.1569, 0.0389, 0.118], ["Mo", 0.6574, 0.7075, 0.0587], ["S", 0.3244, 0.374, 0.9991], ["S", 0.3242, 0.3739, 0.1186], ["Mo", 0.824, 0.0405, 0.0583], ["S", 0.4905, 0.7072, 0.9991], ["S", 0.4906, 0.7073, 0.1185], ["Mo", 0.658, 0.2076, 0.0583], ["S", 0.3246, 0.8744, 0.9989], ["S", 0.3245, 0.874, 0.1186], ["Mo", 0.8241, 0.541, 0.0585], ["S", 0.4908, 0.2074, 0.999], ["S", 0.4923, 0.2074, 0.1181], ["Mo", 0.9905, 0.8737, 0.0583], ["S", 0.6571, 0.5407, 0.9991], ["S", 0.6577, 0.5409, 0.1184], ["Mo", 0.9914, 0.3759, 0.058], ["S", 0.6572, 0.0403, 0.9988], ["S", 0.658, 0.041, 0.1182], ["O", 0.9766, 0.5123, 0.5383], ["O", 0.8891, 0.3743, 0.362], ["O", 0.6197, 0.5323, 0.4296], ["O", 0.1919, 0.9792, 0.5993], ["Hf", 0.0639, 0.4197, 0.3148], ["Hf", 0.2462, 0.7501, 0.8175], ["O", 0.5645, 0.0299, 0.5316], ["Hf", 0.7444, 0.7138, 0.5926], ["O", 0.7358, 0.8126, 0.393], ["O", 0.3929, 0.7728, 0.3014], ["Hf", 0.3362, 0.0886, 0.6518], ["Ti", 0.7262, 0.7608, 0.7317], ["O", 0.2734, 0.7142, 0.7426], ["O", 0.8182, 0.4478, 0.4439], ["Ti", 0.6229, 0.1263, 0.5892], ["O", 0.5596, 0.3576, 0.3061], ["Hf", 0.1756, 0.2786, 0.514], ["O", 0.6168, 0.3484, 0.5157], ["Hf", 0.9577, 0.5912, 0.3934], ["O", 0.7724, 0.4067, 0.6721], ["O", 0.8023, 0.6322, 0.7255], ["O", 0.6272, 0.0145, 0.4064], ["O", 0.1665, 0.8682, 0.2555], ["Hf", 0.3936, 0.6117, 0.7381], ["O", 0.1771, 0.6478, 0.8831], ["O", 0.3954, 0.0107, 0.3303], ["O", 0.7253, 0.0543, 0.6282], ["O", 0.5743, 0.7707, 0.5889], ["Hf", 0.7477, 0.2314, 0.4093], ["O", 0.507, 0.2029, 0.6046], ["Hf", 0.1909, 0.3589, 0.6443], ["O", 0.3356, 0.9399, 0.4495], ["Ti", 0.9177, 0.0978, 0.618], ["Hf", 0.6365, 0.4527, 0.6983], ["O", 0.5994, 0.5112, 0.6314], ["Ti", 0.2573, 0.5711, 0.4262], ["O", 0.1155, 0.6048, 0.4444], ["O", 0.3503, 0.6232, 0.8154], ["O", 0.9215, 0.7485, 0.4339], ["O", 0.406, 0.7393, 0.4062], ["Hf", 0.4812, 0.3667, 0.5766], ["O", 0.0754, 0.7543, 0.7983], ["O", 0.0944, 0.6097, 0.3334], ["O", 0.822, 0.6231, 0.3458], ["O", 0.9028, 0.8834, 0.7513], ["O", 0.8037, 0.2279, 0.4798], ["Hf", 0.2458, 0.7616, 0.6685], ["Ti", 0.0476, 0.9208, 0.5551], ["Hf", 0.423, 0.193, 0.3458], ["O", 0.4744, 0.2403, 0.7137], ["O", 0.3008, 0.1507, 0.4201], ["O", 0.8458, 0.8028, 0.5251], ["Hf", 0.1737, 0.2318, 0.3845], ["O", 0.5722, 0.2433, 0.4054], ["O", 0.3092, 0.4913, 0.4777], ["O", 0.1956, 0.4855, 0.2568], ["O", 0.0427, 0.0185, 0.3989], ["Hf", 0.4425, 0.6375, 0.5368], ["O", 0.5842, 0.8185, 0.7328], ["O", 0.5614, 0.657, 0.3181], ["Hf", 0.1572, 0.9428, 0.4427], ["O", 0.273, 0.4255, 0.7114], ["Hf", 0.6038, 0.5243, 0.3482], ["O", 0.3185, 0.2568, 0.6302], ["Hf", 0.491, 0.3315, 0.4525], ["O", 0.9215, 0.9393, 0.6024], ["O", 0.2104, 0.9239, 0.7004], ["O", 0.5929, 0.574, 0.5348], ["O", 0.1113, 0.8267, 0.3726], ["Hf", 0.4915, 0.909, 0.4657], ["O", 0.028, 0.1721, 0.67], ["O", 0.3604, 0.2832, 0.5126], ["O", 0.0374, 0.6555, 0.6838], ["O", 0.0779, 0.4504, 0.6387], ["O", 0.0118, 0.2092, 0.3348], ["O", 0.321, 0.4488, 0.5759], ["Hf", 0.5564, 0.8237, 0.3448], ["O", 0.332, 0.7309, 0.5117], ["Hf", 0.9147, 0.8417, 0.3619], ["O", 0.0917, 0.2561, 0.4482], ["O", 0.7792, 0.2966, 0.5798], ["O", 0.0284, 0.1055, 0.218], ["O", 0.581, 0.7783, 0.4827], ["O", 0.3877, 0.9451, 0.8292], ["O", 0.704, 0.9787, 0.3024], ["Hf", 0.9356, 0.5082, 0.625], ["Hf", 0.7262, 0.7216, 0.4639], ["Hf", 0.0131, 0.7856, 0.7341], ["O", 0.0417, 0.2283, 0.5727], ["O", 0.3817, 0.6814, 0.6629], ["Hf", 0.2438, 0.8181, 0.3139], ["O", 0.2323, 0.1526, 0.3173], ["O", 0.9153, 0.28, 0.2565], ["O", 0.3328, 0.1743, 0.218], ["Ti", 0.1444, 0.6813, 0.5273], ["O", 0.4415, 0.9533, 0.6474], ["O", 0.1039, 0.8178, 0.5107], ["O", 0.1126, 0.0568, 0.5069], ["Hf", 0.1608, 0.0423, 0.2537], ["Hf", 0.8929, 0.0865, 0.2798], ["Hf", 0.5727, 0.8577, 0.6564], ["O", 0.1731, 0.7042, 0.5945], ["O", 0.9562, 0.9439, 0.2932], ["O", 0.7271, 0.7942, 0.6637], ["O", 0.5575, 0.5703, 0.7417], ["O", 0.8833, 0.656, 0.601], ["Ti", 0.8035, 0.3751, 0.5103], ["O", 0.4072, 0.3721, 0.3814], ["O", 0.2043, 0.4462, 0.372], ["H", 0.9191, 0.3187, 0.2232], ["H", 0.0672, 0.1855, 0.1953], ["H", 0.4146, 0.2626, 0.2263], ["H", 0.2882, 0.5674, 0.2596], ["H", 0.3452, 0.5697, 0.8451], ["H", 0.4651, 0.9944, 0.852], ["H", 0.4568, 0.1976, 0.7471], ["H", 0.0969, 0.6373, 0.9014]]}, "definitions": "The barrier for holes is the channel's valence edge less the insulator's, and that for electrons is the insulator's conduction edge less the channel's. By our own rule, the glass's valence edge passes over one filled level for every 20 anions, which in oxides usually puts it 0.2 to 0.7 eV under the highest, and with nitrogen can put it further. Its conduction edge passes over up to as many empty levels that are spread over fewer than ten atoms.", "run_times": ["r²SCAN and HSE06 on the channel in our DFT code, 2 runs (3 to 12 atoms): 8 to 30 s each on 16 vCPUs (AMD EPYC, Intel Xeon).", "melt, quench and vibrations of the glass with PET-MAD, 6 runs (105 atoms): 1,038 to 2,885 s each on 4 vCPUs (AMD EPYC, Intel Xeon).", "r²SCAN relaxation of the glass in our DFT code, 6 runs (105 atoms): 262 to 854 s each on 16 vCPUs (AMD EPYC, Intel Xeon).", "levels of the glass in our DFT code, once with HSE06 and twice with dielectric-dependent PBE0, 6 runs (105 atoms): 416 to 771 s each on 16 vCPUs (AMD EPYC, Intel Xeon).", "melt and quench of the film with PET-MAD, 16 runs (117 atoms): 1,261 to 2,644 s each on 4 vCPUs (AMD EPYC).", "relaxation of the sheet on the film with PET-MAD and D3, 16 runs (153 atoms): 411 to 846 s each on 4 vCPUs (AMD EPYC).", "r²SCAN+rVV10 relaxation of the stack in our DFT code, 16 runs (153 atoms): 72 to 217 s each on 16 vCPUs (AMD EPYC, Intel Xeon)."]}